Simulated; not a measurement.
{"what": "The passage of one Au atom through monolayer h-BN with a six-atom hole (one ring) whose 6 rim atoms each carry one H.", "series": ["Metals through monolayer h-BN with a six-atom hole (one ring) whose 6 rim atoms each carry one H (the metal changes)", "Au through openings in monolayer h-BN (the opening changes)", "Au through sheets with a six-atom hole (one ring) whose 6 rim atoms each carry one H (the sheet changes)"], "method": "Plane-wave PAW DFT in our DFT code, with a smooth cutoff about 510 eV, Gaussian smearing of 0.01 eV, a dipole correction and a search for lower electronic states at each minimum and top. Structures, and every value that names no other method, are from r²SCAN+rVV10 on Γ alone, at its own lattice constant. The values of HSE06+rVV10, rev-vdW-DF2, RPBE are single points at those structures, and not their own minima or saddles. HSE06's rVV10 has our DFT code's own fitted damping. RPBE has no dispersion. The periodic cell is neutral, with one guest, and the sheet free-standing, with no substrate, metal film or field. Energies are static, with no zero-point or thermal terms, and with collinear spin and no spin–orbit coupling.", "search": "The learned potential PET-MAD-S 1.6 proposed the structures: it dropped the atom on up to ten spots of each face (or of one, where they're alike) and put it at 16 random places in the sheet, all within 3.5 Å of the defect's middle, and relaxed 8 ways through, of which 1 had its minima relaxed in DFT. The minima and tops given here were then relaxed in r²SCAN+rVV10, with every atom free and the cell fixed, the tops by a climbing elastic band. The atom was also dropped into the widest channel in r²SCAN+rVV10 itself. The path is the lowest over all those hops, which may be joined through copies by symmetry. Hops that looked far lower than the highest weren't climbed. No path was tried on which the atom stays behind in place of one of the sheet's, so a lower route may exist.", "lab_check": "The barriers are unchecked, as we found no measured one for a metal's passage through a known opening. Against related measurements, mostly on supported sheets or bulk crystals, r²SCAN+rVV10 missed two of our marks. Taking a top under the free atom's energy plus 0.3 eV as passable, it gave 4 of 5 reported outcomes (3 of them inferred with DFT's help), but not the only one that was blocked, Au at bilayer silica. For K on graphene it gave a binding 46% (0.46 eV) stronger, and a height just over 7% lower, than those on graphite, against marks of 25% and 7%. It met our marks on 6 bond lengths in graphene's holes (1.2% off on average; 4 are EXAFS fits of N-doped carbon powders) and on adatoms' sites and magnetism (5 of 6 right, but not Co's site).", "known_errors": "The search can miss a lower path or minimum. A second one, with other random starts and twice the effort, moved 5 of 58 random cases' barriers by over 0.1 eV: one down by 0.4 eV (53%), and four up by 8 to 14%. Another learned potential led DFT to a barrier over 0.1 eV lower in 2 of 27 (by 4 to 5%), and to such a deeper minimum in 1 of 28 (by 7% of its binding). Cells about twice as large moved 10 barriers by 0.05 eV on average (1.5% of their mean, but 45% of the smallest), and their binding energies by up to 7%, though the cases that depend most on the k-mesh weren't among them. In 4 cases VASP, on the same structures, differed by up to 0.02 eV in the barrier (at most 8%) and up to 0.13 eV in the binding energy (29% of that one).", "definitions": "A minimum counts if the guest has pulled none of the sheet's atoms from its place and lies within 4.3 Å of the defect's axis, or else only where no other was found. A landing is the lowest such one that an atom dropped from that side relaxed into, which can lie within the sheet, or at which the proposed paths stopped at over 0.5 Å from the middle on that side, if the way from there has the same top. A barrier is the path's top over that landing, so it leaves out the energy to get away again afterwards. The binding energy is the free atom's and the empty sheet's, less that of the deepest minimum that counts, which needn't lie on the path. A height is over the sheet's middle plane, as that lies about the atom. The solid metal is fcc Au.", "empty_sheet": {"cell": "B33N33H6", "unstrained_lattice_constant_A": 2.499, "faces_are_alike": true, "widest_straight_channel_radius_to_the_nuclei_A": 1.73, "buckling_A": 0.03, "cell_moment_muB": {"r²SCAN+rVV10": 0.0, "HSE06+rVV10": 0.0, "rev-vdW-DF2": 0.0, "RPBE": 0.0}, "highest_filled_and_lowest_empty_level_from_the_upper_vacuum_eV": {"r²SCAN+rVV10": [-6.09, -1.19], "HSE06+rVV10": [-6.64, -1.07]}, "about": "This is the lowest form that was found from starts near the plain cut. One whose atoms have hopped to other sites could be lower.", "largest_move_as_the_opening_relaxed_A": 0.18}, "free_atom_moment_muB": {"r²SCAN+rVV10": 1.0, "HSE06+rVV10": 1.0, "rev-vdW-DF2": 1.0, "RPBE": 1.0}, "energies": {"barrier_from_above_eV": {"r²SCAN+rVV10": 0.72, "HSE06+rVV10": 0.84, "rev-vdW-DF2": 0.66, "RPBE": 0.75}, "binding_energy_eV": {"r²SCAN+rVV10": 0.69, "HSE06+rVV10": 0.41, "rev-vdW-DF2": 0.47, "RPBE": -0.06}, "top_over_the_free_atom_eV": {"r²SCAN+rVV10": 0.03, "HSE06+rVV10": 0.43, "rev-vdW-DF2": 0.2, "RPBE": 0.81}, "deepest_minimum_over_the_solid_metal_eV": {"r²SCAN+rVV10": 3.13}, "top_over_the_solid_metal_eV": {"r²SCAN+rVV10": 3.85}, "deepest_minimum_over_an_adatom_on_the_perfect_sheet_eV": {"r²SCAN+rVV10": -0.14, "HSE06+rVV10": -0.09, "rev-vdW-DF2": -0.1, "RPBE": -0.13}, "top_over_an_adatom_on_the_perfect_sheet_eV": {"r²SCAN+rVV10": 0.58, "HSE06+rVV10": 0.76, "rev-vdW-DF2": 0.56, "RPBE": 0.62}}, "agreement": {"barrier_from_above": "The 4 functionals span 0.18 eV (25% of r²SCAN+rVV10's value), and agree on the sign.", "binding_energy": "The 4 functionals span 0.75 eV (109% of r²SCAN+rVV10's value), and differ in sign.", "top_over_the_free_atom": "The 4 functionals span 0.78 eV, and agree on the sign."}, "rates": {"about": "log₁₀ of the passages a second of an atom at the upper landing, by Arrhenius's law with an assumed, and not calculated, attempt frequency of 10¹³ per second. It leaves out getting away on the far side, and the atom's leaving by easier ways.", "at_100_C": {"r²SCAN+rVV10": 3.3, "HSE06+rVV10": 1.7, "rev-vdW-DF2": 4.1, "RPBE": 2.9, "spread_in_decades": 2.4}, "at_400_C": {"r²SCAN+rVV10": 7.6, "HSE06+rVV10": 6.7, "rev-vdW-DF2": 8.1, "RPBE": 7.4, "spread_in_decades": 1.3}}, "landing_from_above": {"height_A": 1.86, "nearest_neighbours_A": {"H": [1.88], "B": [2.31]}, "guest_hirshfeld_moment_muB": 0.73, "guest_bader_charge_e": -0.11, "largest_move_of_a_sheet_atom_A": 0.19, "cell_moment_muB": {"r²SCAN+rVV10": 1.0, "HSE06+rVV10": 1.0, "rev-vdW-DF2": 1.0, "RPBE": 1.0}, "highest_filled_and_lowest_empty_level_from_the_upper_vacuum_eV": {"r²SCAN+rVV10": [-5.4, -4.1], "HSE06+rVV10": [-5.44, -3.73]}}, "top_of_the_path": {"height_A": -0.26, "nearest_neighbours_A": {"H": [2.01, 2.02, 2.12, 2.12, 2.14]}, "guest_hirshfeld_moment_muB": 0.48, "guest_bader_charge_e": -0.09, "largest_move_of_a_sheet_atom_A": 1.19, "cell_moment_muB": {"r²SCAN+rVV10": 1.0, "HSE06+rVV10": 1.0, "rev-vdW-DF2": 1.0, "RPBE": 1.0}, "highest_filled_and_lowest_empty_level_from_the_upper_vacuum_eV": {"r²SCAN+rVV10": [-4.5, -3.76], "HSE06+rVV10": [-4.71, -3.4]}, "energy_of_bending_the_sheet_alone_eV": 0.48}, "path": {"about": "From above to below, in r²SCAN+rVV10. Energies count from the landing from above, and the images' include the smearing's entropy.", "steps": [{"minimum_eV": 0.0, "height_A": 1.86, "nearest_neighbours_A": {"H": [1.88], "B": [2.31]}}, {"hop": "climbed", "top_eV": 0.72, "images_height_A": [1.86, 1.77, 1.63, 0.92, -0.26, -1.68, -1.81, -1.65, -1.86], "images_eV": [0.0, 0.02, 0.09, 0.39, 0.72, 0.18, 0.01, 0.14, 0.0], "images_cell_moment_muB": [1.0, 1.0, 1.0, 1.0, 1.0, 1.0, 1.0, 1.0, 1.0], "its_dips_relaxed": [{"minimum_eV": 0.0, "height_A": -1.87, "nearest_neighbours_A": {"H": [1.88], "B": [2.31]}}]}, {"minimum_eV": 0.0, "height_A": -1.86, "nearest_neighbours_A": {"H": [1.88], "B": [2.31]}}], "crosses_this_far_from_the_axis_A": 0.0}, "structures": {"about": "Cartesian positions in Å, from r²SCAN+rVV10, of the guest and of 24 of the sheet's atoms about its way.", "cell": [[14.996, 0.0, 0.0], [-7.498, 12.987, 0.0], [0.0, 0.0, 14.0]], "empty": ["B -1.25 3.62 0.00", "N 0.00 2.95 0.00", "B 2.51 -2.89 0.01", "N 2.56 -1.48 0.01", "B 2.53 1.46 0.01", "N 3.75 0.73 0.01", "B 1.25 3.62 0.00", "N 2.51 2.89 0.01", "B 3.76 -0.72 0.01", "N -3.75 0.73 -0.01", "B -2.51 -2.89 -0.01", "N -1.25 -3.62 -0.01", "B -3.76 -0.72 -0.01", "N -2.56 -1.48 -0.02", "B -2.53 1.46 -0.01", "N -2.51 2.89 0.00", "B 0.00 -2.92 0.00", "N 1.25 -3.62 0.00", "H 0.00 -1.73 -0.01", "H -1.69 -0.97 -0.02", "H -1.50 0.86 -0.01", "H 0.00 1.95 0.01", "H 1.50 0.86 0.01", "H 1.69 -0.97 0.02"], "landing_from_above": ["Au 1.22 0.74 1.95", "B -1.25 3.62 -0.09", "N 0.00 2.96 -0.13", "B 2.51 -2.90 -0.03", "N 2.56 -1.48 -0.05", "B 2.54 1.47 0.20", "N 3.76 0.72 0.10", "B 1.25 3.62 -0.02", "N 2.50 2.89 0.07", "B 3.76 -0.73 0.03", "N -3.75 0.73 -0.01", "B -2.50 -2.89 0.03", "N -1.24 -3.61 0.02", "B -3.75 -0.72 0.02", "N -2.55 -1.47 0.05", "B -2.53 1.46 -0.06", "N -2.51 2.89 -0.08", "B 0.00 -2.92 -0.01", "N 1.25 -3.62 -0.03", "H 0.00 -1.73 -0.01", "H -1.68 -0.97 0.07", "H -1.49 0.86 -0.09", "H -0.02 1.96 -0.15", "H 1.45 0.84 0.08", "H 1.68 -1.00 -0.05"], "top_of_the_path": ["Au 0.00 0.01 -0.28", "B -1.25 3.62 0.12", "N -0.02 2.98 0.41", "B 2.51 -2.90 0.11", "N 2.57 -1.51 0.40", "B 2.58 1.49 0.73", "N 3.77 0.72 0.49", "B 1.25 3.63 0.39", "N 2.51 2.90 0.49", "B 3.77 -0.73 0.39", "N -3.77 0.73 -0.43", "B -2.52 -2.91 -0.52", "N -1.25 -3.63 -0.43", "B -3.78 -0.73 -0.52", "N -2.62 -1.51 -0.77", "B -2.57 1.52 -0.51", "N -2.50 2.89 -0.10", "B 0.03 -2.98 -0.51", "N 1.25 -3.61 -0.11", "H 0.11 -1.87 -1.02", "H -1.76 -1.02 -0.95", "H -1.57 1.03 -1.02", "H -0.03 1.97 0.52", "H 1.61 0.93 1.19", "H 1.69 -1.01 0.50"]}, "run_times": ["relaxation with r²SCAN+rVV10 in our DFT code (2 atoms): 4 s on 8 vCPUs (AMD EPYC).", "starting structures, relaxed by the learned potential PET-MAD-S 1.6 (72 atoms): 82 s on 4 vCPUs (AMD EPYC).", "r²SCAN+rVV10 relaxations in our DFT code, with searches for lower electronic states, 10 runs (72 to 73 atoms): 33 to 191 s each on 16 vCPUs (AMD EPYC, Intel Xeon).", "a search for resting places and paths, by the learned potential PET-MAD-S 1.6 (73 atoms): 901 s on 8 vCPUs (AMD EPYC).", "r²SCAN+rVV10 climbing elastic band in our DFT code, with a search for lower electronic states at its top (73 atoms): 490 s on 16 vCPUs (AMD EPYC).", "single points in our DFT code, with searches for lower electronic states, by r²SCAN+rVV10, rev-vdW-DF2, RPBE, 4 runs (1 to 73 atoms): 49 to 166 s each on 16 vCPUs (AMD EPYC, Intel Xeon).", "HSE06+rVV10 single point in our DFT code, started from r²SCAN+rVV10's, with searches for lower electronic states, 4 runs (1 to 73 atoms): 19 to 30 s each on one H200.", "single points in our DFT code, with searches for lower electronic states, by r²SCAN+rVV10 (72 atoms): 101 s on 16 vCPUs (Intel Xeon).", "r²SCAN+rVV10 relaxation of the solid metal in our DFT code (1 atoms): 14 s on 8 vCPUs (AMD EPYC)."]}